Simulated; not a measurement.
{"property": "binding energies and charge levels of a defect pair", "host": "monoclinic HfO₂", "formula": "HfO2", "space_group": "P2_1/c", "defect": "In on a site of Hf next to Lu on a site of Hf", "symbol": "In_Hf–Lu_Hf", "method": "The defects' values and the gaps are calculated by DFT, and not measured. The main ones are the hybrid HSE06's, with PBE0's and r²SCAN's beside them where those were obtained. The program is the DFT code, a plane-wave PAW code, at 420 eV, with one mean-value k-point in each supercell. In every functional the cell is held at r²SCAN's lattice, and the host's sites and the distances between them are r²SCAN's. At each charge r²SCAN relaxed many starts in the small cell (sites, bonds made or broken, spins and random moves), and the best of those in the main cell. HSE06 then relaxed the best few at the charges that might be stable, with further starts where a carrier might settle on one atom. PBE0, whose gap is wider, relaxed HSE06's lowest states again. Charged cells have Kumagai and Oba's correction (Phys. Rev. B 89, 195205), by our own code, with the static permittivity. Band edges are the perfect crystal's in the same functional, a hybrid's from a coarse mesh plus r²SCAN's change to a fine one, and they aren't shifted to the measured gap. As a check of the size, r²SCAN's lowest structures were relaxed again in the large cell. There is no spin–orbit coupling, dispersion term or vibrational energy. Each run's spin is collinear and fixed. Open shells with no net spin were tried only on dangling bonds in a covalent crystal, or where some moments had turned over by themselves. Holes on separate anions were mostly tried only with parallel spins, so their net spin is undecided.", "known_error": "Against 60 measured levels of pairs, most of them in Si and none a deep one in an oxide, this method's HSE06 missed by 0.09 eV on average and by at most 0.42, so close levels or spins may be in the wrong order, and 14 of the 60 came out metastable or at or beyond a band's edge. Against 18 measured binding energies HSE06 missed by 0.21 eV on average and by at most 0.74, nearly always binding too strongly. Other functionals' values weren't checked against measurements. Levels in wide-gap oxides and nitrides are probably less sure, since they move with the share of exact exchange. The large cell moved about 95% of r²SCAN's levels and bindings by 0.09 eV or less, though it tends to move a layered host's further. Searching 61 defects again, with three times the random moves, found a lower state in HSE06 for 5 of them, by 0.2 to 0.5 eV, and at 7 of 183 stable charges.", "definitions": "The two parts are nearest neighbours of their kinds of site, and an interstitial lies beside its partner or on an atom beside it. A binding energy is the separate parts' energy less the pair's, so it's positive where they attract. At a fixed charge the parts share it in the cheapest way that their counted states allow, which may leave a hole (h⁺) or an electron (e⁻) to the crystal. At a given Fermi level each has its own stable charge, and electrons come and go at that level. A neutral defect is the lowest of its neutral state and its charged ones with their carriers given to the crystal, at the band's edge or self-trapped. Each charge has the lowest sites, shape and spin that were found for it, so a level may join states on unlike sites. Levels are thermodynamic. Stable charges, structures and unlabelled values are HSE06's. A level at or just beyond an edge is of a localised state, and may lie inside the real gap, above all where HSE06's is too narrow. Another functional's values are for the same charges, from its own valence band, and may lie outside its own gap. They're left out where no such state was obtained in it, or its lowest isn't counted. A state isn't counted if a carrier has over 30% of its weight spread on the far half of the atoms, so shallow, hydrogen-like levels are missing, and such a donor or acceptor shows as charged across the gap. Nor is one in which the host breaks down at an extreme charge, by joining its anions with more holes than the parts bring or by further atoms leaving their sites, though most that have a milder charge's shape do count, as do most pairs with v_O at +2. Such states weren't searched in full. A state's energy is its cell's less the perfect cell's, with its electrons exchanged at the valence band's top and no reservoir for its atoms. Its nearest atoms are in Å from its middle. An atom's moment is the spin in its share of the cell, which can be a neighbour's dangling bond's. A small v is a vacancy.", "notes_with_values_in_HSE06_unless_they_name_another_method": ["Some of these results are doubtful; see the notes after them."], "band_gap_eV": {"HSE06": 5.69, "PBE0": 6.45, "r2SCAN": 4.59}, "binding_energies": {"at_fixed_charge": [{"reaction": "In_Hf(0) + Lu_Hf(0) → In_Hf–Lu_Hf(0)", "doubt": "Undecided, since in HSE06 it would move by -0.5 eV with the rearranged states that aren't counted.", "binding_eV": {"HSE06": 1.31, "PBE0": 1.32}}, {"reaction": "In_Hf(-1) + Lu_Hf(-1) → In_Hf–Lu_Hf(-2)", "binding_eV": {"HSE06": -0.16, "PBE0": -0.16, "r2SCAN": -0.16, "r2SCAN_in_the_large_cell": -0.16}}], "by_fermi_level_in_HSE06": [{"fermi_level": "the host's own trapped hole's", "reaction": "In_Hf(+1) + Lu_Hf(+1) + 2 e⁻ → In_Hf–Lu_Hf(0)", "doubt": "Undecided, since in HSE06 it would move by -1.1 eV with the rearranged states that aren't counted.", "binding_eV": {"HSE06": 0.94}}, {"fermi_level": "mid-gap", "reaction": "In_Hf(-1) + Lu_Hf(-1) → In_Hf–Lu_Hf(-2)", "binding_eV": {"HSE06": -0.16}}, {"fermi_level": "the conduction band's bottom", "reaction": "In_Hf(-1) + Lu_Hf(-1) → In_Hf–Lu_Hf(-2)", "binding_eV": {"HSE06": -0.16}}], "between_neutral_defects_in_HSE06": {"binding_eV": {"HSE06": 1.31}, "with_their_carriers_in_the_crystal": []}, "further_apart_in_r2SCAN": {"charge": -2, "about": "Some pairings beyond nearest neighbours, on the nearest pair's kinds of site, each relaxed once at its spin, with no search. A negative energy means that it's bound more strongly.", "pairings": [{"sites_apart_Å": 4.54, "energy_above_the_nearest_pair_eV": {"r2SCAN": -0.04}}]}}, "stable_charges_in_HSE06": [0, -2], "charge_transition_levels": [{"transition": "(0/-2)", "above_valence_band_eV": {"HSE06": 1.26, "PBE0": 1.65, "r2SCAN": 0.42, "r2SCAN_in_the_large_cell": 0.44}, "below_conduction_band_in_HSE06_eV": 4.42}], "levels_of_metastable_charges_between": [{"transition": "(0/-1)", "above_valence_band_eV": {"HSE06": 1.68, "r2SCAN": 0.59}, "below_conduction_band_in_HSE06_eV": 4.01}, {"transition": "(-1/-2)", "above_valence_band_eV": {"HSE06": 0.85, "r2SCAN": 0.25}, "below_conduction_band_in_HSE06_eV": 4.83}], "parts_alone": {"In_Hf": {"stable_charges_in_HSE06": [1, 0, -1], "charge_transition_levels": [{"transition": "(+1/0)", "above_valence_band_eV": {"HSE06": 0.35, "PBE0": 0.73}, "below_conduction_band_in_HSE06_eV": 5.34}, {"transition": "(0/-1)", "above_valence_band_eV": {"HSE06": 0.57, "PBE0": 0.95, "r2SCAN": 0.09, "r2SCAN_in_the_large_cell": 0.07}, "below_conduction_band_in_HSE06_eV": 5.11}]}, "Lu_Hf": {"stable_charges_in_HSE06": [1, 0, -1], "charge_transition_levels": [{"transition": "(+1/0)", "above_valence_band_eV": {"HSE06": 0.24, "PBE0": 0.62}, "below_conduction_band_in_HSE06_eV": 5.45}, {"transition": "(0/-1)", "above_valence_band_eV": {"HSE06": 0.49, "PBE0": 0.87}, "below_conduction_band_in_HSE06_eV": 5.2}]}}, "states": [{"method": "HSE06", "charge": 0, "stable_for_fermi_levels_eV": [0.0, 1.26], "net_spin_μB": 0, "structure": "One O lies between the sites, with 1 O at 1.45 Å, 1 Lu at 2.20 Å and 2 Hf at 2.22 to 2.83 Å. One In lies on a 7-fold site of Hf, with 6 O at 2.08 to 2.30 Å. One Lu lies on a 7-fold site of Hf, with 7 O at 2.14 to 2.31 Å. A 3-fold site of O is empty, 1.08 Å from the O, 2.27 Å from the In and 2.19 Å from the Lu.", "energy_eV": {"HSE06": 11120.064}, "of_which_Kumagai_Oba_correction_eV": 0, "nearest_atoms": ["O 0.46 -0.33 1.14", "In -0.25 -0.93 -1.94", "Lu -0.73 1.46 0.73", "O 0.37 0.33 2.42", "O 1.53 -1.86 -1.39", "O -0.92 -2.36 -3.31", "O 0.92 0.72 -2.49", "O -1.38 2.89 -0.73", "O 1.18 2.39 1.07", "Hf 2.33 -1.33 0.44", "O -1.72 0.24 -0.86", "O -1.79 2.91 2.00", "O -2.23 0.17 1.85", "O -1.32 -2.45 -0.61", "O -1.41 0.23 -3.55", "O 1.12 -2.88 1.05", "O 2.99 0.20 1.77", "Hf -1.14 -0.93 3.39", "O 3.31 0.27 -0.82"], "next_state_found": {"method": "HSE06", "higher_by_eV": {"HSE06": 0.05}, "net_spin_μB": 0, "structure": "One In lies on a 7-fold site of Hf, with 6 O at 2.05 to 2.29 Å. One Lu lies on a 7-fold site of Hf, with 7 O at 2.15 to 2.37 Å. One O lies between the sites, with 1 O at 1.45 Å, 2 Hf at 2.11 to 2.68 Å and 1 Lu at 2.37 Å. A 3-fold site of O is empty, 2.29 Å from the In, 2.11 Å from the Lu and 1.20 Å from the O."}}, {"method": "HSE06", "charge": -1, "stable_for_fermi_levels_eV": null, "net_spin_μB": 1, "structure": "One In lies on a 7-fold site of Hf, with 7 O at 2.10 to 2.38 Å. One Lu lies on a 7-fold site of Hf, with 7 O at 2.15 to 2.30 Å. Those two atoms are 3.57 Å apart. Its largest moments, in μB, are 0.84 on O.", "energy_eV": {"HSE06": 11121.741}, "of_which_Kumagai_Oba_correction_eV": 0.212}, {"method": "HSE06", "charge": -2, "stable_for_fermi_levels_eV": [1.26, 5.69], "net_spin_μB": 0, "structure": "One In lies on a 7-fold site of Hf, with 7 O at 2.10 to 2.43 Å. One Lu lies on a 7-fold site of Hf, with 7 O at 2.14 to 2.33 Å. Those two atoms are 3.97 Å apart.", "energy_eV": {"HSE06": 11122.593}, "of_which_Kumagai_Oba_correction_eV": 0.602, "nearest_atoms": ["In -0.20 1.47 1.31", "Lu 0.20 -1.47 -1.31", "O 1.58 0.41 1.61", "O 0.94 3.07 0.55", "O -0.97 0.09 -0.12", "O 2.03 -0.41 -1.01", "O 1.40 -3.10 -2.07", "O 0.55 2.18 3.27", "O -0.49 0.03 -2.80", "O 0.98 -2.19 0.66", "O -1.83 2.64 2.30", "O -1.43 -2.67 -0.28", "O -1.35 -0.09 2.53", "O -0.97 -2.58 -3.00", "O -1.43 2.64 -0.43"], "next_state_found": {"method": "HSE06", "higher_by_eV": {"HSE06": 0.05}, "net_spin_μB": 0, "structure": "One In lies on a 7-fold site of Hf, with 7 O at 2.10 to 2.41 Å. One Lu lies on a 7-fold site of Hf, with 7 O at 2.15 to 2.34 Å. Those two atoms are 3.43 Å apart."}}, {"method": "HSE06", "charge": -4, "stable_for_fermi_levels_eV": null, "net_spin_μB": 0, "structure": "One In lies on a 7-fold site of Hf, with 6 O at 2.16 to 2.58 Å. One Lu lies on a 7-fold site of Hf, with 7 O at 2.15 to 2.33 Å. Those two atoms are 4.15 Å apart.", "energy_eV": {"HSE06": 11134.712}, "of_which_Kumagai_Oba_correction_eV": 1.864}], "search": {"charges_tried": [-4, -3, -2, -1, 0, 1, 2], "r2SCAN_relaxations_in_the_small_cell": 432, "r2SCAN_relaxations_in_the_main_cell": 42, "HSE06_relaxations": 30}, "host_crystal": {"lattice": "relaxed in r²SCAN", "primitive_cell_Å": ["5.1140 0.0000 -0.0063", "0.0000 5.1815 0.0000", "-0.8642 0.0000 5.2243"], "atoms_Å": ["Hf 0.8923 0.2168 1.5230", "Hf 3.3574 4.9648 3.6950", "Hf 3.7896 2.8075 1.0828", "Hf 0.4602 2.3740 4.1351", "O -0.1845 3.8465 2.7241", "O 4.4343 1.3350 2.4938", "O 4.0022 1.2557 5.1060", "O 0.2476 3.9258 0.1120", "O 1.6318 0.8613 3.4243", "O 2.6180 4.3202 1.7937", "O 2.1859 3.4521 4.4058", "O 2.0639 1.7294 0.8121"], "static_permittivity_in_r2SCAN_xx_yy_zz": [19.8, 18.3, 15.0], "supercells": {"small": {"atoms": 96, "nearest_image_Å": 10.6}, "main": {"atoms": 144, "nearest_image_Å": 12.4, "matrix": [[-1, 2, -1], [1, 2, 1], [2, -1, -1]], "k_point": [0.23, -0.23, -0.208]}, "large": {"atoms": 288, "nearest_image_Å": 15.9}}}, "notes_on_the_results": {"notes_with_values_in_HSE06_unless_they_name_another_method": ["In_Hf–Lu_Hf(0) has more of the host's atoms off their sites than at -2, so its further carriers may be held by the rearranged host as much as by the defect.", "In_Hf–Lu_Hf(+1) has a state in which atoms of the host have joined or left their sites to take the further holes, which isn't counted. It would lie under the less positive charges for a Fermi level below 0.43 eV.", "In_Hf–Lu_Hf(+2) has a state in which atoms of the host have joined or left their sites to take the further holes, which isn't counted. It would lie under the less positive charges for a Fermi level below 0.32 eV.", "In_Hf(+1) has a state in which atoms of the host have joined or left their sites to take the further holes, which isn't counted. It would lie under the less positive charges for a Fermi level below 0.79 eV. The state that is given lies 0.66 eV above it.", "In_Hf(+2) has a state in which atoms of the host have joined or left their sites to take the further holes, which isn't counted. It would lie under the less positive charges for a Fermi level below 0.59 eV.", "Lu_Hf(+2) has a state in which atoms of the host have joined or left their sites to take the further holes, which isn't counted. It would lie under the less positive charges for a Fermi level below 0.54 eV.", "In HSE06 the host traps a hole by itself, 0.10 eV from the band's edge, so a further one that a defect holds no more than 0.05 eV deeper isn't counted."]}, "run_times": ["search of many r²SCAN relaxations, four at a time, in the small cell, 9 runs (96 atoms): 1,544 to 4,556 s each on 16 vCPUs (AMD EPYC).", "r²SCAN relaxation, in the main cell, 44 runs: 79 to 507 s each on 8 vCPUs (AMD EPYC, Intel Xeon).", "HSE06 band edges, in the primitive cell (12 atoms): 17 s on 32 vCPUs (AMD EPYC).", "r²SCAN band edges, in the primitive cell, 2 runs (12 atoms): 8 to 42 s each on 32 vCPUs (AMD EPYC).", "HSE06 relaxation, in the main cell, 31 runs: 7 to 49 s each on one H100.", "r²SCAN relaxation, in the large cell: 94 s on 32 vCPUs (AMD EPYC).", "r²SCAN relaxation, in the large cell, 2 runs: 7 to 8 s each on one H100.", "PBE0 relaxation, in the main cell, 3 runs: 7 to 8 s each on one H100.", "PBE0 band edges, in the primitive cell (12 atoms): 15 s on 32 vCPUs (AMD EPYC)."]}